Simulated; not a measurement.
{"formula": "TaNiIrAl", "space_group": "I-4m2", "property": "relaxed structure and formation energy", "method": {"name": "r²SCAN", "program": "dft", "known_error": "On magnetic metals in our tests, it missed measured formation enthalpies by 0.08 eV per atom and volumes by 2% on average. Its competing phases and elements may have used any of our builds. Put on one zero, their energies agreed within 0.13 meV per atom in nine of ten, but about one magnetic run in fifty ended in another state."}, "notes": ["A learned potential took the relaxation's first steps, and DFT finished it. No distortion of lower symmetry was looked for, except any that an order of spins or orbitals brings, so the crystal may be unstable against one.", "The values with spin–orbit coupling rest on a further run, with no atom moved and the spins started along c. All the others leave it out.", "The hull is built from a list of measured and predicted phases of these elements, in the same method. Most of those were relaxed by a learned potential and then loosely by DFT, which in a few left the potential's cell as it was.", "In our tests the cohesive energies of 22 transition metals missed by 0.4 eV per atom on average, and a compound carries its elements' errors in proportion.", "The states at the Fermi level are averaged over about 0.1 eV.", "The formation energy is relative to bcc Ta, ferromagnetic fcc Ni, fcc Ir and fcc Al.", "Our list of phases has no other structure of this formula, so none was compared.", "r²SCAN can give a metal moments that are too large, or that the real one lacks, and can choose the wrong order."], "values": {"formation_energy_eV_per_atom": -0.651, "energy_above_hull_meV_per_atom": 55, "cohesive_energy_eV_per_atom": 6.48, "band_gap_eV": 0.0, "states_at_fermi_level_per_eV_per_atom": 0.08, "unenhanced_sommerfeld_coefficient_mJ_per_K2_per_mol_of_atoms": 0.19, "density_g_per_cm3": 13.36, "volume_Å3_per_atom": 14.26, "magnetic_order": "ferromagnetic", "kind_of_order_is_decided_in_this_method": true, "net_moment_μB_per_formula_unit": 1.01, "formation_energy_with_spin_orbit_eV_per_atom": -0.654, "band_gap_with_spin_orbit_eV": 0.0, "states_at_fermi_level_with_spin_orbit_per_eV_per_atom": 0.08, "dimensions_of_bonding": 3, "is_polar": false, "nearest_neighbours_Å": {"Ni–Al": 2.66, "Ta–Ir": 2.66, "Ta–Ni": 2.66}, "neighbours": {"Ta": "4 Ni at 2.66 Å, 4 Ir at 2.66 Å and 4 Al at 2.88 Å [cuboctahedron]", "Ni": "4 Ta at 2.66 Å, 4 Al at 2.66 Å and 4 Ir at 2.88 Å [cuboctahedron]", "Ir": "4 Ta at 2.66 Å, 4 Al at 2.66 Å and 4 Ni at 2.88 Å [cuboctahedron]", "Al": "4 Ni at 2.66 Å, 4 Ir at 2.66 Å and 4 Ta at 2.88 Å [cuboctahedron]"}, "lowest_mixture_of_other_formulas": [{"formula": "TaIr3Al2", "space_group": "P4/mmm", "share_of_atoms": 0.409, "formation_energy_eV_per_atom": -0.958, "structure_is_from": "Alexandria"}, {"formula": "NiAl", "space_group": "Pm-3m", "share_of_atoms": 0.227, "formation_energy_eV_per_atom": -0.676, "structure_is_from": "the Materials Project"}, {"formula": "Ta3Ir", "space_group": "Pm-3n", "share_of_atoms": 0.182, "formation_energy_eV_per_atom": -0.542, "structure_is_by_analogy": true}, {"formula": "TaNi3", "space_group": "I4/mmm", "share_of_atoms": 0.182, "formation_energy_eV_per_atom": -0.341, "structure_is_from": "the Materials Project"}], "energy_above_that_mixture_meV_per_atom": 55}, "structure": {"cell": {"a": 4.079, "c": 6.854}, "sites": [["Ta", "2a", 0, 0, 0], ["Ni", "2c", 0, 0.5, 0.25], ["Ir", "2d", 0, 0.5, 0.75], ["Al", "2b", 0, 0, 0.5]], "relaxed_in": "r²SCAN", "before_relaxation": {"source": "a calculated one from the Alexandria database", "space_group": "I-4m2", "cell": {"a": 4.108, "c": 6.895}, "sites": [["Ta", "2a", 0, 0, 0], ["Ni", "2c", 0, 0.5, 0.25], ["Ir", "2d", 0, 0.5, 0.75], ["Al", "2b", 0, 0, 0.5]]}}, "notes_on_the_results": {"notes": ["It has no gap, as the valence and conduction bands overlap, by at least 0.28 eV.", "With spin–orbit coupling it has no gap, as the valence and conduction bands, of both spins together, overlap by at least 0.26 eV. Without it there is none, as they overlap by at least 0.28 eV. The two overlaps come from different k-points, so a change in them needn't all be the coupling's."]}, "run_times": {"relaxation_and_ground_state": ["The learned potential PET-OMat, first guess at the structure, which DFT may not use (4 atoms): 12 s on 4 vCPUs (AMD EPYC).", "r²SCAN single point, 9 runs: from 5 s (4 atoms, 800 k-points, light settings) to 44 s (16 atoms, 200 k-points, spin-polarised, light settings) on 4 vCPUs, summing to 2.3 min.", "r²SCAN single point, 6 runs (spin-polarised): from 9 s (16 atoms, 216 k-points, light settings) to 55 s (8 atoms, 2,048 k-points) on 16 vCPUs, summing to 2.4 min.", "r²SCAN relaxation (4 atoms, 9×9×9 k-mesh, spin-polarised, 5 steps): 36 s on 4 vCPUs (Intel Xeon).", "r²SCAN relaxation, 4 runs (spin-polarised): from 13 s (8 atoms, 375 k-points, 5 steps) to 48 s (4 atoms, 16×16×16 k-mesh, 4 steps) on 16 vCPUs, summing to 95 s.", "r²SCAN single point with band energies, 2 runs (4 atoms, 16×16×16 k-mesh, spin-polarised): 9 s (bands at 336 k-points) and 21 s (bands at 1,204 k-points) on 16 vCPUs (AMD EPYC).", "r²SCAN single point with band energies, 2 runs (4 atoms, 16×16×16 k-mesh, spin-polarised): 57 s (bands at 24 k-points) and 58 s (bands at 15 k-points) on 4 vCPUs (Intel Xeon).", "r²SCAN single point with density of states (4 atoms, 14×14×14 k-mesh, spin-polarised): 17 s on 16 vCPUs (Intel Xeon).", "r²SCAN+SOC single point with density of states (4 atoms, 14×14×14 k-mesh): 22 s on 16 vCPUs (AMD EPYC).", "r²SCAN+SOC single point with band energies (4 atoms, 14×14×14 k-mesh, bands at 17 k-points): 14 s on 16 vCPUs (AMD EPYC).", "Together these used 1.8 vCPU-hours."]}}